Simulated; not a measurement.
{"formula": "ZnSnAs2", "space_group": "I-42d", "property": "relaxed structure and ground state", "method": {"name": "r²SCAN", "program": "ABINIT 10.8.3", "in_general": "The crystal is relaxed with density functional theory in ABINIT, a plane-wave PAW code, using r²SCAN, a meta-GGA functional, with spin. DFT starts from a learned potential's guess (PET-MAD or PET-OMat) where that lies near the starting structure, and from the starting structure too where the guess goes far. A few collinear magnetic orders are tried wherever a moment survives, and the relaxation keeps the starting symmetry unless such an order lowers it. All this is at 0 K, for perfectly ordered crystals, without zero-point energy, spin–orbit coupling, a Hubbard U or long-range dispersion forces. ABINIT's PAW files are the JTH set, which was made with PBE."}, "structure": {"cell": {"a": 5.864, "c": 11.766}, "sites": [["Zn", "4a", 0, 0, 0], ["Sn", "4b", 0, 0, 0.5], ["As", "8d", 0.2266, 0.25, 0.125]], "relaxed_in": "r²SCAN", "starting_structure": "a measured one from the Crystallography Open Database", "before_relaxation": {"space_group": "I-42d", "cell": {"a": 5.851, "c": 11.702}, "sites": [["Zn", "4a", 0, 0, 0], ["Sn", "4b", 0, 0, 0.5], ["As", "8d", 0.237, 0.25, 0.125]]}}, "values": {"volume_Å3_per_atom": 25.29, "density_g_per_cm3": 5.48, "formation_energy_eV_per_atom": -0.26, "band_gap_eV": 0.31, "least_direct_gap_eV": 0.31, "magnetic_order": "none"}, "measured": ["Measured at an unlisted temperature: a = 5.851 Å and c = 11.702 Å (Pfister, Acta Crystallographica 16, 153, 1963; COD 2310651). The relaxed volume is 1.0% larger. In the measured cell, the relaxed fractional coordinates put every atom within 0.07 Å of its measured place."], "notes_on_the_results": {"notes": ["Relaxed ZnSnAs₂: space group I-42d, 8 atoms in the primitive cell, 25.29 Å³ per atom, 5.48 g/cm³", "Neighbours: Zn has 4 As at 2.47 Å [ZnAs₄ tetrahedron]. Sn has 4 As at 2.62 Å [SnAs₄ tetrahedron]. As has 2 Zn at 2.47 Å and 2 Sn at 2.62 Å.", "Formation energy: −0.260 eV per atom, from hcp Zn (space group P6_3/mmc), grey Sn (space group Fd-3m) and black As (space group Cmce, not its usual form).", "Magnetism: no moments survive from a start with parallel spins.", "Band gap (r²SCAN): 0.31 eV, direct, at Γ."]}, "run_times": {"this_calculation": ["ABINIT, r²SCAN single point, 3 runs (8 atoms): from 2.5 min (32 k-points, spin-polarised, light settings) to 3.0 min (128 k-points) on 16 vCPUs (AMD EPYC), summing to 8.1 min.", "The learned potential PET-OMat, finite-difference Hessian to precondition DFT's relaxation (8 atoms): 13 s on 4 vCPUs (AMD EPYC).", "ABINIT, r²SCAN relaxation (8 atoms, 75 k-points, 3 steps): 7.8 min on 16 vCPUs (AMD EPYC).", "ABINIT, r²SCAN single point with band energies (8 atoms, 5×5×5 k-mesh, bands at 76 k-points): 4.2 min on 16 vCPUs (AMD EPYC).", "Together these used 5.4 vCPU-hours."]}}